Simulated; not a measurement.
{"formula": "HgGa2Se4", "space_group": "I-4", "property": "relaxed structure and formation energy", "method": {"name": "r²SCAN+rVV10", "program": "dft", "known_error": "On compounds with a large volume per atom in our tests, it missed measured formation enthalpies by 0.06 eV per atom and volumes by 1.7% on average. Its competing phases and elements may have used any of our builds. Put on one zero, their energies agreed within 0.13 meV per atom in nine of ten, but about one magnetic run in fifty ended in another state."}, "notes": ["A learned potential took the relaxation's first steps, and DFT finished it. No distortion of lower symmetry was looked for, except any that an order of spins or orbitals brings, so the crystal may be unstable against one.", "The values with spin–orbit coupling rest on a further run, with no atom moved. All the others leave it out.", "The hull is built from a list of measured and predicted phases of these elements, in the same method. Most of those were relaxed by a learned potential and then loosely by DFT, which in a few left the potential's cell as it was.", "A label such as Ga1 counts that element's sites, in the structure's order.", "Our list of phases has no other structure of this formula, so none was compared.", "The gap in r²SCAN+rVV10 is typically 20 to 30% too narrow, by our tests.", "With spin–orbit coupling a gap in r²SCAN+rVV10 is usually too narrow, so it needn't be nearer the real one than the gap without."], "values": {"formation_energy_eV_per_atom": -0.596, "energy_above_hull_meV_per_atom": 0, "cohesive_energy_eV_per_atom": 3.11, "band_gap_eV": 1.41, "gap_is_direct": true, "least_direct_gap_eV": 1.41, "density_g_per_cm3": 6.1, "volume_Å3_per_atom": 25.51, "magnetic_order": "none", "formation_energy_with_spin_orbit_eV_per_atom": -0.599, "band_gap_with_spin_orbit_eV": 1.29, "least_direct_gap_with_spin_orbit_eV": 1.29, "dimensions_of_bonding": 3, "is_polar": false, "nearest_neighbours_Å": {"Ga–Se": 2.41, "Hg–Se": 2.66}, "neighbours": {"Hg": "4 Se at 2.66 Å [HgSe₄ tetrahedron]", "Ga1": "4 Se at 2.41 Å [GaSe₄ tetrahedron, angles 103 to 113°]", "Ga2": "4 Se at 2.42 Å [GaSe₄ tetrahedron, angles 104 to 121°]", "Se": "2 Ga at 2.41 and 2.42 Å and 1 Hg at 2.66 Å"}, "shortest_distances_of_other_pairs_Å": {"Hg–Ga": 3.94, "Ga–Ga": 3.94}, "lowest_mixture_of_other_formulas": [{"formula": "Ga2Se3", "space_group": "Cc", "share_of_atoms": 0.714, "formation_energy_eV_per_atom": -0.694, "structure_is_from": "the Materials Project"}, {"formula": "HgSe", "space_group": "P3_221", "share_of_atoms": 0.286, "formation_energy_eV_per_atom": -0.254, "structure_is_from": "the Materials Project"}], "energy_above_that_mixture_meV_per_atom": -28}, "measured": ["The measured band gap is 1.93 eV, a direct gap, at an unstated temperature, taken here to be of the form with space group I-4 (quoted by Chi et al., RSC Advances, 2017).", "The measured bulk modulus is 39 ± 2 GPa, at room temperature, by x-ray diffraction under pressure, on a powder (Gomis et al., Journal of Applied Physics, 2013).", "A measured gap includes the effects of vibrations and of spin–orbit coupling, which usually narrow it, and an optical one is lower again by the exciton's binding. Where the gap is indirect, a value that isn't said to be direct or indirect may be the lowest direct gap.", "Measured: band gap 1.95 eV (defect chalcopyrite, 298 K).", "Measured: band gap 1.95 eV (300 K, unpolarized, optical absorption).", "Measured: density 6.18 g/cm³ (defect chalcopyrite).", "Measured: density 6.1 g/cm³ (tetragonal).", "Measured: smallest direct gap 1.95 eV (thiogallate, 300 K, optical)."], "structure": {"cell": {"a": 5.756, "c": 10.782}, "sites": [["Hg", "2a", 0, 0, 0], ["Ga", "2b", 0, 0, 0.5], ["Ga", "2c", 0, 0.5, 0.25], ["Se", "8g", 0.2227, 0.24, 0.64]], "relaxed_in": "r²SCAN+rVV10", "before_relaxation": {"source": "a calculated one from the Materials Project", "space_group": "I-4", "cell": {"a": 5.803, "c": 10.873}, "sites": [["Hg", "2a", 0, 0, 0], ["Ga", "2b", 0, 0, 0.5], ["Ga", "2c", 0, 0.5, 0.25], ["Se", "8g", 0.225, 0.237, 0.6388]]}}, "notes_on_the_results": {"notes": ["Through its 4 Se, Hg shares corners with 8 Ga. Through its 4 Se, each Ga shares corners with 4 Hg and 4 Ga (Ga–Se–Ga 109°).", "The formation energy is relative to solid Hg, α-Ga and trigonal Se.", "The HgSe in the mixture lies 24 meV per atom below its usual form, which is in space group F-43m (COD 9000047).", "The relaxed crystal is itself among the listed phases, one from the Materials Project, and the Materials Project or the COD lists a sample in its space group.", "No moments survive from a start with parallel spins.", "The band gap is direct, at Γ."]}, "run_times": {"relaxation_and_ground_state": ["r²SCAN+rVV10 single point, 3 runs (7 atoms): from 7 s (32 k-points) to 13 s (245 k-points) on 4 vCPUs (Intel Xeon), summing to 33 s.", "r²SCAN+rVV10 relaxation (7 atoms, 4×4×4 k-mesh, 5 steps): 14 s on 4 vCPUs (Intel Xeon).", "r²SCAN+rVV10 single point with band energies, 2 runs (7 atoms, 4×4×4 k-mesh): 6 s (bands at 3 k-points) and 16 s (bands at 62 k-points) on 4 vCPUs (Intel Xeon).", "r²SCAN+rVV10+SOC single point with band energies (7 atoms, 32 k-points, bands at 9 k-points): 21 s on 4 vCPUs (Intel Xeon).", "r²SCAN+rVV10+SOC single point with band energies (7 atoms, 32 k-points, with a search for the band edges over many further k-points): 9 s on 16 vCPUs (AMD EPYC).", "Together these used 8.4 vCPU-minutes."]}}